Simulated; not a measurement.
{"reaction": "Mo(NtBu)2(OiPr)2 → Mo(NtBu)2H(OiPr) + Me2CO", "what": "β-Hydride elimination from OiPr in bis(tert-butylimido)diisopropoxomolybdenum, in the gas", "ligands": {"NtBu": "tert-butylimido", "OiPr": "isopropoxo"}, "about": "Each species is calculated as one uncharged molecule in vacuum, in its lowest form found, whatever its form in a real solid, liquid or vapour. Molecules are chosen to fill series, and some have never been made.", "series": ["β-Hydride elimination from X in Mo(NtBu)2X2, in the gas"], "method": {"program": "The DFT code, in Gaussian basis sets, with all electrons and scalar relativity (X2C).", "structures": "Shapes, conformers and spins were searched with the learned potential OrbMol-v2. The lowest few of each spin were then relaxed in PBE0-D3(BJ), which also gave the harmonic vibrations. That used x2c-TZVPPall on C and H, and the energies' basis on other atoms.", "energies": "Single points on those structures, each with a search for lower electronic states, in x2c-TZVPPall (quadruple zeta from K on) with added diffuse functions, and with no counterpoise correction. Open shells are unrestricted, and so is a singlet where that lowers it. Each species has the spin that is lowest in ωB97M-V, which is the main method. ωB97M(2) is a double hybrid.", "thermal_terms": "An ideal gas at 1 bar, of rigid rotors with PBE0-D3(BJ)'s unscaled harmonic vibrations. The entropy of modes under about 100 cm⁻¹ is damped by Grimme's formula. Only one conformer counts, so entropies and free energies of floppy molecules are rough. All the methods share these terms, and the spin–orbit shift.", "charges_and_bond_orders": "Intrinsic charges and spin populations come from the DFT code's own form of intrinsic atomic orbitals, and bond orders are Wiberg–Mayer indices in similar orbitals.", "spin_orbit_coupling": "Its shift is that of self-consistent two-component PBE0, in a triple-zeta basis with spin–orbit core potentials on heavy atoms. A light degenerate radical has its first-order lowering instead, and a free F, Cl or Br atom has its hydride's shift plus that lowering (an atom's from the DFT code's built-in PBE atom)."}, "check_against_measurements": "This kind of step is unchecked, as the check had no such case. On 16 measured enthalpies of reductive elimination (of H2, CH4, SiH4 or a halogen, mostly from groups 13 and 14), ωB97M-V is off by a mean of 11 kJ/mol (3.7%), and passes the marks that were set beforehand.", "check_of_the_search": "Of 139 random reactions that were searched again, with 2.5 times the effort and other random starts, 0 of 263 species and 2 of 32 saddles came out over 4 kJ/mol lower. The largest fall in a barrier was 41 kJ/mol (13%). The reaction enthalpies moved by a mean of 0.1 kJ/mol (0.04%). That leaves out 1 whose repeat hadn't ended.", "products_less_reactants": {"enthalpy_at_298_K_kJ_per_mol": {"ωB97M-V": 131.9, "PBE0-D3(BJ)": 144.0, "r²SCAN-D4": 147.2, "ωB97M(2)": 139.6}, "agreement": "The 4 values agree on its sign. They span 15 kJ/mol, or 12% of ωB97M-V's.", "its_parts_kJ_per_mol": {"ωB97M-V electronic energy": 149.4, "spin–orbit shift": -0.1, "PBE0-D3(BJ) zero-point energy": -18.9, "heating to 298 K": 1.4}, "PBE0-D3(BJ)_entropy_at_298_K_J_per_mol_K": 199, "ωB97M-V_Gibbs_energy_at_1_bar_kJ_per_mol": {"298 K": 73, "500 K": 31, "700 K": -11}, "D3(BJ)_dispersion's_part_of_PBE0's_value_kJ_per_mol": 18.6}, "barrier": {"path": "One step, in the reactant's spin, in which a hydrogen moves from the ligand's β carbon to the centre, through a four-membered ring. No other mechanism was searched, and one may be faster.", "search": "It's the lowest found in 48 tries with the learned potential OrbMol-v2, refined in PBE0-D3(BJ). Only the potential's own saddle, which lies close by, was followed downhill to both sides.", "check_against_measurements": "This reaction counts as unchecked, as the check had too few cases like it. A check on 9 measured activation energies (of β-hydride elimination from alkyls of B, Al and Ga, and of the decay of SiH4, Si2H6 and GeH4) missed its marks, as only 5 gave a saddle in PBE0. With ωB97M-V added for such saddles, 9 of the same cases give one, and ωB97M-V is off by a mean of 10 kJ/mol (6.3%), and most on Si2H6, whose saddle lies under its products. Its changes between like molecules are 83% off, and too few are clear for a verdict.", "from_the_separate_reactants_to_the_saddle_without_tunnelling": {"enthalpy_at_298_K_kJ_per_mol": {"ωB97M-V": 139.8, "PBE0-D3(BJ)": 149.0, "r²SCAN-D4": 144.7, "ωB97M(2)": 139.0}, "agreement": "The 4 values agree on its sign. They span 10 kJ/mol, or 7% of ωB97M-V's.", "its_parts_kJ_per_mol": {"ωB97M-V electronic energy": 155.0, "spin–orbit shift": 0.0, "PBE0-D3(BJ) zero-point energy": -14.7, "heating to 298 K": -0.5}, "PBE0-D3(BJ)_entropy_at_298_K_J_per_mol_K": 2, "ωB97M-V_Gibbs_energy_at_1_bar_kJ_per_mol": {"298 K": 139, "500 K": 138, "700 K": 136}, "D3(BJ)_dispersion's_part_of_PBE0's_value_kJ_per_mol": -2.0}, "saddle_in_PBE0-D3(BJ)": {"imaginary_wavenumber_cm⁻¹": 157, "breaking": [{"bond": "C–H", "length_Å": 1.962, "order": 0.14}, {"bond": "Mo–O", "length_Å": 2.311, "order": 0.21}], "forming": [{"bond": "Mo–H", "length_Å": 1.765, "order": 0.57}], "moving_hydrogen's_intrinsic_charge_e": -0.26, "centre's_intrinsic_charge_e": 1.33, "atoms_Å": "Mo 0.000 0.000 0.000; C -2.710 -0.291 -2.616; C -2.766 0.466 -1.291; C -2.663 1.970 -1.532; C -4.066 0.142 -0.555; N -1.665 0.043 -0.470; H -1.777 -0.074 -3.137; H -2.759 -1.367 -2.441; H -3.547 -0.005 -3.256; H -1.726 2.208 -2.035; H -2.685 2.509 -0.584; H -3.494 2.314 -2.150; H -4.138 -0.930 -0.364; H -4.931 0.447 -1.147; H -4.099 0.661 0.404; C 1.439 3.173 -1.843; C 1.585 1.679 -2.133; C 3.061 1.283 -2.121; C 0.963 1.335 -3.484; N 0.918 0.966 -1.090; H 1.861 3.412 -0.866; H 1.960 3.758 -2.604; H 0.387 3.461 -1.839; H 3.506 1.517 -1.153; H 3.165 0.211 -2.298; H 3.609 1.820 -2.898; H 1.019 0.260 -3.661; H 1.491 1.850 -4.290; H -0.085 1.633 -3.513; C 1.574 -3.290 0.463; C 0.214 -2.683 0.630; C -0.947 -3.424 0.040; O 0.029 -1.785 1.468; H 1.623 -4.156 1.132; H 1.739 -3.642 -0.554; H 2.348 -2.584 0.755; H 0.467 -1.457 -0.881; H -1.088 -4.332 0.638; H -1.845 -2.816 0.092; H -0.749 -3.726 -0.987; C -1.567 1.902 2.818; C -0.499 0.824 2.851; C 0.422 0.968 4.046; O 0.281 0.897 1.682; H -2.203 1.775 1.940; H -1.103 2.890 2.766; H -2.197 1.858 3.709; H -0.991 -0.155 2.911; H 0.938 1.930 4.008; H -0.139 0.910 4.982; H 1.171 0.175 4.040"}}, "rates": {"method": "Transition-state theory for this one path, with no tunnelling or recrossing. It's capped where the step or its reverse would outrun the collisions of hard spheres 5 Å across. It's the forward rate alone, in the high-pressure limit, so a small molecule at a reactor's pressure can be far slower, and a surface far faster. The rates aren't checked against measurements, and an error of 10 kJ/mol changes one 8-fold at 300 °C. The methods share their entropies, whose error can be tenfold too, and isn't in the spread.", "200 °C": {"log10_of_the_rate_per_s": {"ωB97M-V": -2.3, "PBE0-D3(BJ)": -3.3, "r²SCAN-D4": -2.8, "ωB97M(2)": -2.2}, "spread_across_methods_in_powers_of_ten": 1.1, "in_ωB97M-V": {"set_by": "the saddle", "ΔH_kJ_per_mol": 140, "log10_of_the_prefactor_of_exp(−ΔH/RT)_per_s": 13.2}}, "300 °C": {"log10_of_the_rate_per_s": {"ωB97M-V": 0.6, "PBE0-D3(BJ)": -0.3, "r²SCAN-D4": 0.1, "ωB97M(2)": 0.6}, "spread_across_methods_in_powers_of_ten": 0.9, "in_ωB97M-V": {"set_by": "the saddle", "ΔH_kJ_per_mol": 140, "log10_of_the_prefactor_of_exp(−ΔH/RT)_per_s": 13.3}}, "400 °C": {"log10_of_the_rate_per_s": {"ωB97M-V": 2.5, "PBE0-D3(BJ)": 1.8, "r²SCAN-D4": 2.2, "ωB97M(2)": 2.6}, "spread_across_methods_in_powers_of_ten": 0.8, "in_ωB97M-V": {"set_by": "the saddle", "ΔH_kJ_per_mol": 140, "log10_of_the_prefactor_of_exp(−ΔH/RT)_per_s": 13.4}}}, "species": [{"species": "Mo(NtBu)2(OiPr)2", "name": "bis(tert-butylimido)diisopropoxomolybdenum", "formula": "C14H32MoN2O2", "spin": "singlet", "starts_relaxed": {"by the learned potential": 48, "by DFT, until clearly higher": 2}, "in_PBE0-D3(BJ)": {"bonds_to_the_centre": [{"ligand": "NtBu", "count": 2, "distances_Å": {"Mo–N": 1.73}, "bond_order": 1.83, "relaxed_force_constant_N_per_m": 671, "ligand's_intrinsic_charge_e": -0.39}, {"ligand": "OiPr", "count": 2, "distances_Å": {"Mo–O": 1.887}, "bond_order": 0.81, "relaxed_force_constant_N_per_m": 357, "ligand's_intrinsic_charge_e": -0.39}], "angles_degrees": {"N–Mo–N": [110], "N–Mo–O": [108, 110], "O–Mo–O": [113]}, "centre's_charge_e": {"intrinsic": 1.54, "Bader": 2.45}, "dipole_moment_D": 1.85, "highest_filled_level_eV": -6.44, "orbital_gap_eV": 5.76, "zero_point_energy_kJ_per_mol": 1180.2, "entropy_at_298_K_J_per_mol_K": 716, "strongest_harmonic_infrared_bands_[cm⁻¹,km/mol]": [[638, 229], [1017, 457], [1155, 415], [1279, 391], [3129, 228]], "atoms_Å": "Mo 0.000 0.000 0.000; C -2.896 -0.443 -2.428; C -2.841 0.486 -1.218; C -2.826 1.945 -1.667; C -4.045 0.233 -0.310; N -1.654 0.194 -0.468; H -2.035 -0.275 -3.077; H -2.882 -1.485 -2.106; H -3.806 -0.267 -3.005; H -1.965 2.139 -2.307; H -2.767 2.609 -0.802; H -3.733 2.185 -2.225; H -4.051 -0.803 0.029; H -4.976 0.434 -0.844; H -4.001 0.881 0.567; C 1.237 3.019 -1.962; C 1.531 1.548 -2.248; C 3.041 1.326 -2.346; C 0.856 1.113 -3.546; N 1.040 0.761 -1.155; H 1.700 3.322 -1.022; H 1.628 3.650 -2.763; H 0.162 3.184 -1.882; H 3.527 1.618 -1.414; H 3.258 0.273 -2.531; H 3.462 1.917 -3.162; H 1.051 0.057 -3.740; H 1.234 1.695 -4.389; H -0.223 1.256 -3.483; C 1.670 -3.860 -0.027; C 1.228 -2.642 -0.811; C 0.442 -3.010 -2.053; O 0.435 -1.836 0.035; H 0.800 -4.444 0.281; H 2.317 -4.495 -0.635; H 2.217 -3.561 0.867; H 2.114 -2.065 -1.109; H -0.457 -3.566 -1.778; H 0.138 -2.111 -2.592; H 1.043 -3.629 -2.724; C -0.502 3.102 1.892; C -0.617 1.690 2.430; C -0.214 1.593 3.886; O 0.214 0.826 1.683; H -0.798 3.135 0.842; H 0.530 3.451 1.970; H -1.144 3.785 2.454; H -1.656 1.351 2.320; H 0.820 1.922 4.012; H -0.857 2.221 4.505; H -0.292 0.563 4.236"}}, {"species": "Mo(NtBu)2H(OiPr)", "name": "bis(tert-butylimido)hydrido(isopropoxo)molybdenum", "formula": "C11H26MoN2O", "spin": "singlet", "starts_relaxed": {"by the learned potential": 60, "by DFT, until clearly higher": 2}, "in_PBE0-D3(BJ)": {"bonds_to_the_centre": [{"ligand": "NtBu", "count": 2, "distances_Å": {"Mo–N": 1.727}, "bond_order": 1.88, "relaxed_force_constant_N_per_m": 679, "ligand's_intrinsic_charge_e": -0.34}, {"ligand": "H", "count": 1, "distances_Å": {"Mo–H": 1.709}, "bond_order": 0.8, "relaxed_force_constant_N_per_m": 207, "ligand's_intrinsic_charge_e": -0.22}, {"ligand": "OiPr", "count": 1, "distances_Å": {"Mo–O": 1.881}, "bond_order": 0.82, "relaxed_force_constant_N_per_m": 362, "ligand's_intrinsic_charge_e": -0.38}], "angles_degrees": {"H–Mo–N": [100], "H–Mo–O": [115], "N–Mo–N": [112], "N–Mo–O": [114, 115]}, "centre's_charge_e": {"intrinsic": 1.29, "Bader": 2.19}, "dipole_moment_D": 2.43, "highest_filled_level_eV": -6.63, "orbital_gap_eV": 5.39, "zero_point_energy_kJ_per_mol": 941.8, "entropy_at_298_K_J_per_mol_K": 620, "strongest_harmonic_infrared_bands_[cm⁻¹,km/mol]": [[1016, 150], [1164, 265], [1278, 365], [1913, 147], [3132, 206]], "atoms_Å": "Mo 0.000 0.000 0.000; C -0.925 -3.698 -0.226; C -0.663 -2.718 -1.368; C 0.656 -3.048 -2.061; C -1.813 -2.763 -2.373; N -0.610 -1.391 -0.820; H -0.985 -4.719 -0.609; H -1.865 -3.460 0.273; H -0.121 -3.650 0.510; H 1.478 -3.020 -1.346; H 0.862 -2.321 -2.847; H 0.616 -4.044 -2.506; H -1.896 -3.760 -2.811; H -1.643 -2.043 -3.174; H -2.756 -2.517 -1.884; C 3.783 -0.894 -0.325; C 2.898 -0.772 0.914; C 2.679 -2.144 1.549; C 3.538 0.177 1.927; N 1.627 -0.235 0.527; H 4.766 -1.284 -0.053; H 3.329 -1.564 -1.055; H 3.913 0.082 -0.793; H 3.632 -2.566 1.875; H 2.021 -2.061 2.416; H 2.223 -2.829 0.834; H 2.902 0.276 2.808; H 3.671 1.166 1.487; H 4.515 -0.199 2.242; H 0.267 1.037 -1.332; C -2.008 -0.824 2.948; C -2.317 0.330 2.014; C -3.442 0.006 1.052; O -1.147 0.699 1.317; H -1.179 -0.569 3.609; H -2.878 -1.073 3.558; H -1.729 -1.708 2.368; H -2.598 1.205 2.613; H -4.356 -0.237 1.596; H -3.644 0.855 0.398; H -3.168 -0.849 0.430"}}, {"species": "Me2CO", "name": "acetone", "formula": "C3H6O", "smiles": "CC(C)=O", "spin": "singlet"}], "run_times": ["search over shapes, conformers and spins, with the learned potential OrbMol-v2, 3 runs (10 to 51 atoms): 17 to 899 s each on 4 vCPUs (AMD EPYC, Intel Xeon).", "PBE0-D3(BJ) relaxations and vibrations, in the DFT code (51 atoms): 1,096 s on 32 vCPUs (AMD EPYC).", "single points in four functionals, with PBE0's charges and bond orders, in the DFT code, 2 runs (51 atoms): 306 to 382 s each on 32 vCPUs (AMD EPYC).", "PBE0-D3(BJ) relaxations and vibrations, in the DFT code (41 atoms): 872 s on 16 vCPUs (AMD EPYC).", "single points in four functionals, with PBE0's charges and bond orders, in the DFT code (41 atoms): 385 s on 16 vCPUs (AMD EPYC).", "PBE0-D3(BJ) relaxations and vibrations, in the DFT code (10 atoms): 15 s on 4 vCPUs (AMD EPYC).", "single points in four functionals, with PBE0's charges and bond orders, in the DFT code (10 atoms): 29 s on 4 vCPUs (AMD EPYC).", "PBE0 single points without and with spin–orbit coupling, in the DFT code, 3 runs (41 to 51 atoms): 40 to 70 s each on 16 vCPUs (AMD EPYC).", "PBE0 single points without and with spin–orbit coupling, in the DFT code (10 atoms): 5 s on 4 vCPUs (AMD EPYC).", "search for the saddle point, with the learned potential OrbMol-v2 (51 atoms): 1,987 s on 4 vCPUs (AMD EPYC).", "PBE0-D3(BJ) saddle search and vibrations, in the DFT code (51 atoms): 435 s on 32 vCPUs (AMD EPYC)."]}